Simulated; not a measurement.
{"formula": "Sn3TeSeS", "space_group": "P2_1/m", "property": "refractive index and optical absorption", "method": {"name": "r²SCAN+rVV10 by independent particles, moved to HSE06's gap, without excitons, local fields, phonons or spin–orbit coupling", "program": "dft", "known_error": "In our tests on 54 crystals with direct gaps over 1.2 eV, it missed the refractive index measured below the gap by 3% on average, while Abbe numbers were about a quarter too high, and absorption near the edge was often only half the measured."}, "notes": ["Local fields would lower the index and the absorption most for light polarised perpendicular to its layers. In our tests on four layered semiconductors, that index less the one within the layers was 0.2 to 0.6 too high, so a large birefringence may be half the real one, and a small one many times too small or of the wrong sign. If p, d or f levels of Te form a band edge, spin–orbit coupling mixes them, which can shrink the spread between polarisations."], "caution": "Some of these results are doubtful; see the notes after them.", "structure": {"cell": {"a": 8.571, "b": 4.185, "c": 9.903, "beta": 106.61}, "sites": [["Sn", "2e", 0.0357, 0.25, 0.2821], ["Sn", "2e", 0.2833, 0.25, 0.9641], ["Sn", "2e", 0.5888, 0.25, 0.4051], ["Te", "2e", 0.7488, 0.25, 0.7776], ["Se", "2e", 0.1882, 0.25, 0.5662], ["S", "2e", 0.5789, 0.25, 0.137]], "relaxed_in": "r²SCAN+rVV10", "starting_structure": "a calculated one from the Alexandria database"}, "values": {"refractive_index_at_long_wavelengths": 3.9, "electronic_permittivity": 15.2, "refractive_index_at_589_nm": 5.16, "refractive_index_at_589_nm_by_polarisation": {"at 43° from a": 4.64, "at 26° from c": 4.94, "along b": 5.86}, "birefringence_at_long_wavelengths": 0.535, "birefringence_at_589_nm": 1.219, "abbe_number": null, "onset_of_direct_absorption_at_1_per_μm_eV": 1.19, "onset_above_band_gap_eV": 0.62, "onset_of_direct_absorption_at_10_per_μm_eV": 1.75, "direct_absorption_at_589_nm_per_μm": 30, "efficiency_of_an_ideal_solar_cell_0.5_μm_thick_by_direct_absorption_percent": 10.9}, "ground_state": {"method": "r²SCAN+rVV10", "program": "dft", "energy_above_hull_meV_per_atom": 41, "magnetic_order": "none"}, "notes_on_the_results": {"notes": ["Every transition is moved up by 0.21 eV, which makes the least direct gap 1.05 eV, as in HSE06. The band gap in HSE06 is 0.56 eV, and without phonons nothing is absorbed between the two.", "The transition across r²SCAN+rVV10's least direct gap, at Γ, is allowed: its Kane energy 2|p|²/m is 1.25 eV, as a mean over polarisations.", "Some polarisation reaches 1 per μm at 1.10 eV, and at 1.41 eV all of them do, a spread of 0.31 eV. The first polarisation lies at 21° from a and the last perpendicular to the ab plane, 70° apart.", "Up to 8 eV, the mean ε₂, smoothed by 0.1 eV, has a peak of 23 at 2.8 eV.", "Light of 589 nm lies above the direct gap, so the index there is the real part of a complex one, which we haven't tested and which can change fast with the wavelength. The mean index doesn't rise from 656 nm to 486, where it is 5.07 and 4.70, so it has no Abbe number.", "Sunlight (AM1.5G) offers 64.1 mA/cm² above the band gap of 0.56 eV, of which a film 500 nm thick on a mirror, with no reflection at its front, absorbs 41.0 by direct transitions. With only the radiative loss of a perfect absorber with that gap, a film's efficiency would be 10.9%. With so indirect a gap a real film also absorbs with a phonon's help, as silicon does, and could be far more efficient.", "Spin–orbit coupling, which is left out, narrows the least direct gap by 0.06 eV, and may move the onsets by as much.", "The onsets share the error of HSE06's gap. In our tests on 27 semiconductors to which it gave under 1 eV, HSE06 missed the measured gap by 0.2 eV on average.", "The remaining notes are on the crystal's structure and ground state.", "In r²SCAN+rVV10, a gap as narrow as this crystal's is often half the real one, or less."]}, "run_times": {"this_property": ["HSE06 single point with band energies (12 atoms, 48 k-points, bands at 5 k-points): 48 s on 16 vCPUs (AMD EPYC).", "r²SCAN+rVV10 single point with independent-particle optics, 2 runs (12 atoms, 100 k-points): 18 s (1 k-point for the optics, 19 empty bands) and 5.6 min (61 empty bands, k·p interpolation between the k-points) on 16 vCPUs (AMD EPYC).", "Together these used 1.8 vCPU-hours."]}}